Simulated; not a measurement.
{"defect": "a vacancy of O", "place": "1.9 Å into the amorphous SiO₂ from interface 1, orthorhombic HfO₂(100) under amorphous SiO₂", "stack": "orthorhombic HfO₂(100) on amorphous SiO₂", "series": ["the O vacancy in a stack of orthorhombic HfO₂(100) on amorphous SiO₂, by its depth at interface 1, orthorhombic HfO₂(100) under amorphous SiO₂"], "model": "The clean cell has 261 atoms and is 11.3 × 11.3 Å in the plane. It repeats 13 Å of orthorhombic HfO₂ and 13 Å of amorphous SiO₂, with no vacuum. The periodic stack has 13 Å of orthorhombic HfO₂(100), at its own lattice, and 13 Å of amorphous SiO₂, with two abrupt interfaces and no hydrogen. The crystal's longest axis is normal to the interfaces, so it is polarised along them, and not across them. The glass was melted and quenched between the crystal's faces, with springs to keep the crystal whole, on the learned potential NEP89, and then annealed on the learned potential PET-MAD, while a restraint kept the layers from polarising along the normal. This one was chosen from 8 that r²SCAN relaxed, by their energies, gaps, built-in fields and odd coordinations. r²SCAN aged it by keeping whichever of 210 local disturbances lowered it, and relaxed its atoms and its period. It is one model of many possible local structures.", "method": "Plane-wave PAW DFT in our DFT code, with waves that fade out about a cutoff of 510 eV and end at 561, the one k-point (¼, ¼, ¼) and 0.01 eV of Gaussian smearing. The meta-GGA r²SCAN and the screened hybrid HSE06 each relaxed all the atoms, at a fixed lattice. The learned potential PET-MAD, which knows no charge, relaxed 48 starts near this site and proposed 14 forms. Rough neutral single points, and then the relaxed states' orbitals, suggested which charges could be stable with the Fermi level between about -0.5 and 6.9 eV on HSE06's scale below. No charge past ±4 was tried, nor past ±2 in a cell that differs from the clean one only by an O atom or an added H. r²SCAN relaxed the likeliest forms, and some that were built by rule, with the charge +2, +1 or 0. In each charge that it held, it also relaxed any new form among the lowest two that another learned potential found from those forms and 32 or more distortions. That search had two rounds, whose starts and forms are counted together, repeats included. The second had more and other distortions, and handed up to twice as many forms to r²SCAN. HSE06 relaxed the lowest of them and further starts, with the charge +2, +1 or 0. Each charge's lowest state was then solved again, in every functional, with a free spin and a search for lower electronic states. A charge counts only if it stays at the defect. Its periodic images are removed by this study's own solution of Komsa and Pasquarello's model, with a Gaussian charge and a fitted dipole between layers of calculated permittivity, lined up at the far atoms. As a check, HSE06 relaxed each state again in a cell of twice the area, without that search. A layer's band edges are calculated apart, in the same functional on a k-mesh, and lined up by the potential at its inner atoms. They are the bulk material's, and lack a thin layer's confinement, though a monolayer's are those of the lone sheet. A crystal's have r²SCAN's shift from spin–orbit coupling, which nothing else has, and a glass's lie in the tails of its bands. No energy has vibrations or temperature.", "known_errors": "Against 10 measured levels of dangling bonds at Si and SiC under SiO₂, HSE06 was 0.58 eV off on average (28% of the gap). That failed our check, as it did no better between like cases than predicting no change. On Si its +1/0 levels were on average 0.31 eV too low (28%), and its 0/−1 levels 0.13 eV too high (12%). On SiC those of a C adatom over a second-layer C, which may not be the measured centre, were 2.01 eV too high (62%). Against 46 measured levels of main-group defects in bulk crystals, placed in the middle of such stacks' channels, HSE06 gave a value for 43, and was 0.13 eV off on average (7% of the gap). That missed our marks, but beat predicting no change between like cases. Against 24 measured levels of transition metals placed likewise, HSE06 was 0.18 eV off on average (13% of the gap). That passed our check. Against 9 measured levels in insulators, which are less surely assigned, HSE06 gave a value for 7, and was 0.54 eV off on average (8% of the insulator's calculated gap), mostly too low. That missed our marks, but beat predicting no change between like cases. Against 36 measured valence offsets at insulators, HSE06 was 0.73 eV off on average (36% of their size), mostly too low. That missed our marks, but beat predicting no change between like cases. HSE06's isotropic hyperfine couplings were a median of 22% from 9 measured ones. That missed our marks, but beat predicting no change between like cases. This stack's HSE06 barrier for holes from orthorhombic HfO₂ into amorphous SiO₂, as a mean over its interfaces, is 0.52 eV (52%) under the median of 2 laboratories' measurements. A 4×4 k-mesh moved r²SCAN's formation energies of seven defects by up to 0.03 eV (about 1%) in a stack on Si that is 12 Å wide, and a Si vacancy's by 0.18 eV (about 5%) in one of 11 Å. The search for forms had one round unless the method says two, and it can miss a lower one, above all in a glass. After one round, a harder search put some charge over 0.1 eV lower in r²SCAN in 18 of 70 random defects, by 0.55 eV on average (19% of those formation energies) and up to 1.3. After two, a third round did so in 8 of 50 others, by 0.47 eV on average (23% of those formation energies) and up to 1.0. A state with fewer than two unpaired electrons had our DFT code's light search for lower electronic states, and its standard one lowered none of 180 such states. In 139 defects, VASP's r²SCAN levels on the same structures differed by 0.02 eV on average (0.8% of the first layer's HSE06 gap).", "notes": ["In HSE06's charge +2 every held start rebonded, so that the defect left the site at which it was made, or spread into the glass. A level to a charge that stayed includes that rearrangement, which needn't be undone when the carrier returns.", "In HSE06's charge +2 the atoms that have moved or rebonded reach nearly or right across the cell, so that form may need its own periodic images. ", "The defect may have further levels in its own layer's wider gap, since a charge whose orbital lies in the bands of orthorhombic HfO₂ can't be kept on it here."], "conventions": "Edges, levels and orbitals count from each functional's own valence edge of orthorhombic HfO₂, where that layer comes nearest to the defect. A formation energy has the Fermi level there, and exchanges atoms with O₂ molecules. Atoms keep their numbers in the clean stack. The near atoms' places count from the defect's centre, with z across the layers. Each is at its periodic image nearest that, so a bond may cross the cell's edge. An IAO charge is an atom's charge in our DFT code's intrinsic atomic orbitals. A distortion includes any shift of whole layers against each other, which so small a cell can exaggerate.", "the_site_in_the_clean_stack_in_HSE06": {"atoms": [{"atom": "O254", "bonds_angstrom": ["Si 1.567", "Si 1.613"], "bond_angles_degrees": [146.0], "iao_charge": -0.9}], "distances_between_its_neighbours_angstrom": [3.04]}, "band_edges_eV": {"HSE06": {"orthorhombic HfO₂": {"valence": 0.0, "conduction": 6.03}, "amorphous SiO₂": {"valence": -0.53, "conduction": 6.94}}, "HISS": {"orthorhombic HfO₂": {"valence": 0.0, "conduction": 6.91}, "amorphous SiO₂": {"valence": -0.57, "conduction": 7.97}}, "TASK": {"orthorhombic HfO₂": {"valence": 0.0, "conduction": 5.81}, "amorphous SiO₂": {"conduction": 7.98}}, "r²SCAN": {"orthorhombic HfO₂": {"valence": 0.0, "conduction": 4.89}, "amorphous SiO₂": {"valence": -0.46, "conduction": 5.91}}, "G₀W₀ from HSE06, in the bulk crystal, on HSE06's scale, with no like correction to the defect's levels": {"known_error": "G₀W₀'s edges aren't shown to be better than the hybrids'. It has no vertex terms or vibrations, its gap of Si is 1.41 eV, or 26% over the 1.12 measured at room temperature, and a start from r²SCAN made seven crystals' gaps 6 to 15% narrower.", "orthorhombic HfO₂": {"valence": -0.82, "conduction": 6.08}}}, "lowest held charges as the Fermi level rises through the gap of orthorhombic HfO₂": {"HSE06": ["+2", "0"], "HISS": ["+2", "0"], "TASK": ["+2", "0"], "r²SCAN": ["+2", "0"]}, "charge_transition_levels": [{"charges": "+2/+1", "eV": {"HSE06": 4.18, "HISS": 4.8, "TASK": 3.85, "r²SCAN": 3.05}, "against orthorhombic HfO₂": {"in the gap": ["HSE06", "HISS", "TASK", "r²SCAN"]}, "in_HSE06": {"both_charges_can_be_the_lowest": false, "mass_weighted_distortion_angstrom_root_u": 26.3, "note": "The two charges differ in their bonds, so the distortion and any relaxation energy include that rebonding, which may have a barrier.", "from the edges of orthorhombic HfO₂, eV": {"over_valence": 4.18, "under_conduction": 1.86}, "from the edges of amorphous SiO₂, eV": {"over_valence": 4.7, "under_conduction": 2.77}}}, {"charges": "+2/0", "eV": {"HSE06": 2.31, "HISS": 2.89, "TASK": 1.92, "r²SCAN": 1.43}, "against orthorhombic HfO₂": {"in the gap": ["HSE06", "HISS", "TASK", "r²SCAN"]}, "in_HSE06": {"both_charges_can_be_the_lowest": true, "mass_weighted_distortion_angstrom_root_u": 27.4, "note": "The two charges differ in their bonds, so the distortion and any relaxation energy include that rebonding, which may have a barrier.", "from the edges of orthorhombic HfO₂, eV": {"over_valence": 2.31, "under_conduction": 3.72}, "from the edges of amorphous SiO₂, eV": {"over_valence": 2.84, "under_conduction": 4.63}}}, {"charges": "+1/0", "eV": {"HSE06": 0.45, "HISS": 0.97, "TASK": -0.02, "r²SCAN": -0.18}, "against orthorhombic HfO₂": {"in the gap": ["HSE06", "HISS"], "under the valence edge": ["TASK", "r²SCAN"]}, "in_HSE06": {"both_charges_can_be_the_lowest": false, "mass_weighted_distortion_angstrom_root_u": 3.1, "note": "The two charges differ in their bonds, so the distortion and any relaxation energy include that rebonding, which may have a barrier.", "from the edges of orthorhombic HfO₂, eV": {"over_valence": 0.45, "under_conduction": 5.58}, "from the edges of amorphous SiO₂, eV": {"over_valence": 0.98, "under_conduction": 6.49}, "at the fixed atoms of charge +1": {"vertical_level_eV": 2.4, "relaxation_energy_eV": 1.95}, "eV in a cell of twice the area": 0.43}}], "charge_states": [{"charge": "+2", "formation_energy_eV": {"r²SCAN": 2.09}, "in_HSE06": {"net_spin_moment_mu_B": 0, "atoms": [{"atom": "Si169", "bonds_angstrom": {"O242": 1.602, "O214": 1.602, "O233": 1.645, "O119": 1.649}, "bond_angles_degrees": [99.5, 100.6, 105.8, 109.5, 117.3, 122.6], "iao_charge": 1.74, "iao_charge_in_the_clean_stack": 1.78}, {"atom": "Si162", "bonds_angstrom": {"O209": 1.587, "O210": 1.603, "O235": 1.612, "O202": 1.783}, "bond_angles_degrees": [85.9, 103.9, 105.6, 112.7, 113.6, 131.6], "iao_charge": 1.82, "iao_charge_in_the_clean_stack": 1.83}, {"atom": "Hf35", "bonds_angstrom": {"O83": 2.044, "O92": 2.047, "O103": 2.056, "O58": 2.121, "O71": 2.123, "O63": 2.243, "O121": 2.441}, "iao_charge": 1.54, "iao_charge_in_the_clean_stack": 1.56}, {"atom": "O119", "bonds_angstrom": {"Si169": 1.649, "Hf50": 2.094, "Hf41": 2.26}, "bond_angles_degrees": [93.9, 121.4, 134.1], "iao_charge": -0.86, "iao_charge_in_the_clean_stack": -0.83}, {"atom": "Hf39", "bonds_angstrom": {"O90": 1.981, "O71": 2.036, "O105": 2.16, "O128": 2.18, "O97": 2.201, "O70": 2.229}, "iao_charge": 1.59, "iao_charge_in_the_clean_stack": 1.58}, {"atom": "Hf41", "bonds_angstrom": {"O92": 2.048, "O107": 2.135, "O121": 2.155, "O190": 2.175, "O214": 2.177, "O120": 2.229, "O119": 2.26}, "iao_charge": 1.61, "iao_charge_in_the_clean_stack": 1.56}, {"atom": "O241", "bonds_angstrom": {"Si165": 1.617, "Hf48": 1.971}, "bond_angles_degrees": [155.9], "iao_charge": -0.83, "iao_charge_in_the_clean_stack": -0.83}, {"atom": "Hf42", "bonds_angstrom": {"O243": 1.965, "O130": 2.024, "O132": 2.076, "O106": 2.132, "O118": 2.183, "O98": 2.199}, "iao_charge": 1.56, "iao_charge_in_the_clean_stack": 1.59}], "distances_across_the_defect_angstrom": {"Si169–Si162": 4.14}, "new_bonds_angstrom": {"Hf35–O121": 2.44, "Hf41–O119": 2.26, "Hf44–O145": 2.06, "Hf45–O126": 2.65, "Hf46–O214": 2.5, "Hf49–O250": 2.2, "Hf50–O137": 2.24, "O119–Si169": 1.65, "Si162–O202": 1.78}, "broken_bonds_angstrom": {"Hf35–O119": 3.53, "Hf39–O119": 4.42, "Hf41–O241": 2.91, "Hf42–O197": 3.27, "Hf44–O119": 3.52, "Hf44–O242": 3.84, "Hf46–O98": 2.94, "Hf46–O103": 3.0, "Hf48–O145": 3.57, "Hf50–O214": 4.44, "Hf50–O242": 3.84}, "largest_move_of_a_host_atom_angstrom": {"within 5 Å": 2.21, "beyond": 0.99}, "included_correction_for_periodic_images_eV": 0.21, "near_atoms_angstrom": {"O242": [0.87, 0.49], "Si169": [0.18, 0.31, -1.62], "O214": [-1.41, 0.12, -1.79], "O233": [0.71, -1.13, -2.2], "Si154": [2.52, 0.48, -0.25], "Si162": [0.27, -1.46, 2.12], "O210": [-1.3, -1.29, 1.87], "O209": [0.98, -0.09, 2.53], "O235": [0.75, -2.66, 1.16], "O194": [-0.22, 2.21, 2.05], "O119": [0.44, 1.49, -2.74], "O141": [3.02, -0.7, 0.7], "O213": [-2.39, 2.17, 0.56], "Si185": [0.08, 1.12, 3.2], "O135": [1.24, 3.26, -0.85], "O237": [3.1, 1.84, 0.41], "Si182": [-2.27, -0.63, 3.0], "O149": [-1.23, 0.34, 3.8], "Hf41": [-1.71, 1.5, -3.45], "Si165": [-3.25, 2.46, -0.78], "O190": [-2.17, 2.98, -1.93], "O202": [0.66, -2.55, 3.47], "O243": [-2.72, -2.54, -2.31], "O241": [-3.92, 1.23, -1.58], "O121": [-1.41, -0.47, -4.27], "Hf50": [1.61, 3.22, -2.78], "O103": [1.26, -1.19, -4.76], "O92": [-0.56, 1.79, -5.12], "O107": [-3.51, 0.96, -4.45], "Hf48": [-5.02, 0.38, -2.98], "Hf35": [0.23, 0.1, -5.98], "O97": [3.89, -0.62, -4.68], "O120": [-2.51, 3.29, -4.51], "O105": [2.98, 3.06, -4.49], "Hf42": [-4.24, -3.22, -3.34], "O128": [4.98, 1.68, -3.74], "O118": [-4.72, -1.28, -4.21], "O98": [-2.92, -2.83, -5.06], "O132": [-5.59, -3.49, -1.79], "O83": [-1.31, -1.05, -6.66], "Hf39": [3.83, 1.39, -5.57], "O71": [2.12, 0.87, -6.56], "O63": [1.09, -1.48, -7.32], "O130": [-4.0, -5.13, -3.97], "O58": [-0.09, 1.26, -7.73], "O106": [5.37, -3.55, -4.66], "O70": [3.48, 2.95, -7.12], "O90": [5.62, 1.27, -6.39]}}}, {"charge": "+1", "formation_energy_eV": {"HSE06": 4.37, "HISS": 4.29, "r²SCAN": 5.14}, "in_HSE06": {"net_spin_moment_mu_B": 1, "atoms": [{"atom": "Si169", "bonds_angstrom": {"O214": 1.584, "O233": 1.585, "O242": 1.638}, "bond_angles_degrees": [104.1, 106.6, 111.7], "iao_charge": 1.47, "iao_charge_in_the_clean_stack": 1.78}, {"atom": "Si162", "bonds_angstrom": {"O235": 1.579, "O209": 1.59, "O210": 1.597}, "bond_angles_degrees": [110.9, 113.8, 120.9], "iao_charge": 1.62, "iao_charge_in_the_clean_stack": 1.83}], "distances_across_the_defect_angstrom": {"Si169–Si162": 2.79}, "largest_move_of_a_host_atom_angstrom": {"within 5 Å": 0.49, "beyond": 0.33}, "hirshfeld_spins": {"Si169": 0.33, "Si162": 0.26, "O233": 0.11, "O209": 0.07}, "hyperfine_couplings_MHz": [{"atom": "Si169", "isotope": "Si-29", "isotropic": -262.0, "principal_values": [-322.1, -232.3, -231.5]}, {"atom": "Si162", "isotope": "Si-29", "isotropic": -173.3, "principal_values": [-212.6, -153.9, -153.5]}, {"atom": "O233", "isotope": "O-17", "isotropic": -36.8, "principal_values": [-76.9, -17.0, -16.4]}, {"atom": "O209", "isotope": "O-17", "isotropic": -30.4, "principal_values": [-56.5, -17.4, -17.4]}], "localised_orbitals": [{"eV": 1.71, "spin": "down", "filling": 0.0, "share_on_the_near_atoms": 0.94, "largest_shares": {"Si169": 0.32, "Si162": 0.24, "O233": 0.1, "O209": 0.07}}, {"eV": 5.83, "spin": "up", "filling": 0.0, "share_on_the_near_atoms": 0.66, "largest_shares": {"Si169": 0.23, "Si162": 0.2, "Hf41": 0.07, "O214": 0.07}}], "included_correction_for_periodic_images_eV": 0.1, "near_atoms_angstrom": {"Si162": [0.12, -0.88, 1.17], "Si169": [0.54, 0.17, -1.38], "O210": [-1.46, -0.85, 1.39], "O209": [0.92, 0.18, 2.05], "O233": [0.47, -1.25, -2.09], "O214": [-0.28, 1.26, -2.18], "O235": [0.64, -2.37, 1.03], "O242": [2.12, 0.59, -1.49], "O141": [3.16, -0.34, 0.64], "O194": [-0.18, 2.5, 2.08], "Si185": [0.17, 1.26, 3.05], "O213": [-2.34, 2.29, 0.61], "O135": [1.04, 3.13, -1.05], "Si154": [3.45, 0.84, -0.44], "Si182": [-2.19, -0.48, 2.83], "O149": [-1.1, 0.41, 3.62], "O237": [3.16, 2.22, 0.35]}}, "change of HSE06's formation energy in a cell of twice the area, eV": 0.02}, {"charge": "0", "formation_energy_eV": {"HSE06": 4.81, "HISS": 5.26, "r²SCAN": 4.96}, "in_HSE06": {"net_spin_moment_mu_B": 0, "atoms": [{"atom": "Si169", "bonds_angstrom": {"O233": 1.625, "O214": 1.637, "O242": 1.702, "Si162": 2.393}, "bond_angles_degrees": [97.7, 98.8, 103.7, 104.8, 114.0, 132.4], "iao_charge": 1.29, "iao_charge_in_the_clean_stack": 1.78}, {"atom": "Si162", "bonds_angstrom": {"O235": 1.62, "O209": 1.624, "O210": 1.631, "Si169": 2.393}, "bond_angles_degrees": [105.1, 107.7, 108.5, 110.7, 112.2, 112.6], "iao_charge": 1.43, "iao_charge_in_the_clean_stack": 1.83}], "distances_across_the_defect_angstrom": {"Si169–Si162": 2.39}, "new_bonds_angstrom": {"Si162–Si169": 2.39}, "largest_move_of_a_host_atom_angstrom": {"within 5 Å": 0.55, "beyond": 0.31}, "included_correction_for_periodic_images_eV": 0.0, "near_atoms_angstrom": {"Si162": [0.12, -0.71, 0.96], "Si169": [0.51, 0.1, -1.25], "O210": [-1.46, -0.73, 1.35], "O209": [0.91, 0.2, 2.06], "O214": [-0.26, 1.21, -2.17], "O235": [0.59, -2.26, 1.01], "O233": [-1.23, -2.19], "O242": [2.12, 0.59, -1.54], "O141": [3.16, -0.31, 0.61], "Si185": [0.18, 1.25, 3.05], "O194": [-0.17, 2.54, 2.12], "O213": [-2.32, 2.34, 0.62], "O135": [1.02, 3.14, -1.04], "Si182": [-2.16, -0.44, 2.79], "Si154": [3.43, 0.85, -0.48], "O149": [-1.11, 0.46, 3.64], "O237": [3.16, 2.23, 0.32]}}, "change of HSE06's formation energy in a cell of twice the area, eV": 0.01}], "to_add_to_HSE06's_formation_energies_eV": {"with O from amorphous SiO₂ that is in equilibrium with the element Si": -4.29}, "agreement_of_the_functionals": {"formation_energies_of_one_sign": "2 of 3"}, "run_times": ["r²SCAN relaxation in our DFT code (261 atoms): 95 s on 16 vCPUs (AMD EPYC).", "search of the defect's forms with the learned potential PET-MAD, 2 runs (260 atoms): 249 to 258 s each on 16 vCPUs (Intel Xeon).", "r²SCAN single point with a search for lower states in our DFT code (261 atoms): 261 s on 16 vCPUs (AMD EPYC).", "r²SCAN rough single points on the proposed forms in our DFT code, 2 runs (260 atoms): 256 to 282 s each on 16 vCPUs (Intel Xeon).", "r²SCAN relaxation in our DFT code, 12 runs (260 to 261 atoms): 15 to 29 s each on one H100.", "relaxations with a learned potential, and not DFT, 5 runs (260 atoms): 8 to 21 s each on one shared H100.", "r²SCAN single point with a search for lower states in our DFT code, 3 runs (260 atoms): 18 to 20 s each on one H100.", "HSE06 relaxation in our DFT code (261 atoms): 481 s on 32 vCPUs (AMD EPYC).", "HSE06 single point with a search for lower states in our DFT code (261 atoms): 63 s on one H200.", "HSE06 relaxation in our DFT code, 6 runs (260 to 521 atoms): 22 to 141 s each on one H100.", "HSE06 single point with a search for lower states in our DFT code, 4 runs (260 atoms): 59 to 71 s each on one H100.", "HISS single point with a search for lower states in our DFT code, 3 runs (260 atoms): 75 to 87 s each on one H100.", "HISS single point with a search for lower states in our DFT code (261 atoms): 75 s on one H200.", "TASK single point with a search for lower states in our DFT code, 3 runs (260 atoms): 18 to 21 s each on one H100.", "TASK single point with a search for lower states in our DFT code (261 atoms): 414 s on 16 vCPUs (AMD EPYC).", "HSE06 relaxation in our DFT code (522 atoms): 42 s on one H200."]}